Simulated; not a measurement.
{"formula": "BiTeBr", "space_group": "P3m1", "property": "spin–orbit splittings at the band edges", "method": {"name": "r²SCAN with spin–orbit coupling", "program": "dft", "known_error": "In our tests on 11 semiconductors with no atom heavier than tellurium, r²SCAN's split-off energies were typically 5% under the measured ones (in Carrier and Wei, arXiv:cond-mat/0403409), while its gaps are usually too narrow, and its spin splittings have had only one test against measurement (Sakano et al., arXiv:1205.3005)."}, "notes": ["The bands, and so the gap, were made self-consistent with spin–orbit coupling, with no atom moved.", "Coordinates of k are in the reciprocal axes of the conventional cell.", "The remaining notes are on the crystal's structure and ground state.", "The ground state's two gaps alone don't show whether spin–orbit coupling has inverted the bands.", "Without spin–orbit coupling, the gap in r²SCAN+rVV10 of a compound of Pb, Bi or Po can be far wider than the real one, as it is in PbTe and Bi₂Te₃.", "With spin–orbit coupling a gap in r²SCAN+rVV10 is usually too narrow, unless the bands are inverted, so it needn't be nearer the real one than the gap without."], "caution": "Some of these results are doubtful; see the notes after them.", "values": {"r²SCAN_gap_without_the_coupling_eV": 1.46, "r²SCAN_gap_with_the_coupling_eV": 0.5, "valence_top_at": "near k = (0.02, 0.02, 0.5)", "conduction_bottom_at": "near k = (0.01, 0.01, 0.5)", "valence_spin_splitting_meV": 160, "conduction_spin_splitting_meV": 130, "conduction_spin_splitting_coefficient_α_eV_Å": 2.2}, "measured": ["Measured: band gap 0.47 eV (295 K, indirect, absorption edge).", "Measured: optical gap 0.55 eV (E parallel to c)."], "structure": {"cell": {"a": 4.282, "c": 6.624}, "sites": [["Bi", "1a", 0, 0, 0], ["Te", "1b", "1/3", "2/3", 0.2621], ["Br", "1c", "2/3", "1/3", 0.7172]], "relaxed_in": "r²SCAN+rVV10", "starting_structure": "a calculated one from the Materials Project"}, "ground_state": {"method": "r²SCAN+rVV10", "program": "dft", "energy_above_hull_meV_per_atom": 0, "magnetic_order": "none"}, "notes_on_the_results": {"notes": ["In so narrow a gap the coupling may have inverted the bands, which this calculation doesn't check.", "Without the coupling, the conduction edge at A has three levels within 838 meV. With it, the second pair of levels there lies 1.60 eV higher than the first, and the third 2.21 eV higher. The closest fit to one threefold level has a split-off energy of 1.77 eV. That doesn't count as a value, since levels so far apart may be unrelated, and fit by chance.", "Without the coupling, the valence edge isn't a threefold level that lies clear of the other bands, so it gets no split-off energy.", "Spins at the valence edge: the band's two branches lie 161 meV apart. The edge lies 0.061 Å⁻¹ from A, where time reversal makes them meet, and 90 meV higher than the band there. The mean of the two branches is higher at the edge too, and without the coupling the edge already lies 0.07 Å⁻¹ from A. So it has been moved by something besides the splitting, and no linear coefficient describes it. Close to A the band's branches part by 2αk, with α of 2.06 eV Å across [0 0 1] and next to nothing along it, which doesn't count as the edge's.", "Spins at the conduction edge: the band's two branches lie 127 meV apart. The edge lies 0.031 Å⁻¹ from A, where time reversal makes them meet, and 39 meV lower than the band there. Near A they part by 2αk, with a linear coefficient α of 2.21 eV Å across [0 0 1] and next to nothing along it. The spins circle round the point at right angles to k, in Rashba's pattern. Their component along any one axis makes up at most 50% of their squared length, with each direction of k weighted by its splitting squared. Rashba's pattern makes up 100% of the spins' squared length, with the same weights."]}, "run_times": {"this_property": ["r²SCAN single point, 2 runs (3 atoms): 5 s (108 k-points) and 6 s (450 k-points) on 4 vCPUs (Intel Xeon).", "r²SCAN single point with band energies, 3 runs (3 atoms, 108 k-points): from 6 s (bands at 42 k-points) to 14 s (bands at 103 k-points) on 4 vCPUs (Intel Xeon), summing to 27 s.", "r²SCAN+SOC single point with band energies (3 atoms, 108 k-points, with a search for the band edges over many further k-points): 19 s on 4 vCPUs (AMD EPYC).", "Together these used 3.8 vCPU-minutes."]}}